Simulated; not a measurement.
{"formula": "AgMnRhCl6", "space_group": "P-31c", "property": "refractive index and optical absorption", "method": {"name": "r²SCAN+U by independent particles, moved to HSE06's gap, without excitons, local fields, phonons or spin–orbit coupling", "program": "dft", "known_error": "We have no test on magnets, and in our tests on 54 other crystals with direct gaps over 1.2 eV, it missed the refractive index measured below the gap by 3% on average."}, "notes": ["In a magnet one shift for all transitions is crude, and those within an ion's own shell, which colour many such crystals, are missing.", "The onsets share the error of HSE06's gap. In our tests on 44 magnetic insulators of 3d metals, HSE06 missed the measured gap, mostly an edge of absorption, by 0.7 eV on average, and was usually too wide.", "Coordinates of k are in the reciprocal axes of the conventional cell.", "The remaining notes are on the crystal's structure and ground state.", "In our tests on five chlorides and bromides, the gap in r²SCAN with a U was up to 1.5 eV too narrow.", "r²SCAN+U can choose the wrong magnetic order, or give one to a crystal that really has none."], "caution": "The crystal's structure or ground state is in some doubt; see the notes after the results.", "structure": {"cell": {"a": 6.289, "c": 11.79}, "sites": [["Ag", "2b", 0, 0, 0], ["Mn", "2c", "1/3", "2/3", 0.25], ["Rh", "2d", "2/3", "1/3", 0.25], ["Cl", "12i", 0.0217, 0.3667, 0.6342]], "relaxed_in": "r²SCAN+U (U = 1.7 eV on Mn)", "starting_structure": "a calculated one from the Alexandria database"}, "values": {"refractive_index_at_long_wavelengths": 2.13, "electronic_permittivity": 4.55, "refractive_index_at_589_nm": 2.28, "birefringence_at_long_wavelengths": 0.01, "birefringence_at_589_nm": 0.001, "abbe_number": 7.2, "onset_of_direct_absorption_at_1_per_μm_eV": 2.9, "onset_above_band_gap_eV": 0.11, "onset_of_direct_absorption_at_10_per_μm_eV": 2.97, "direct_absorption_at_589_nm_per_μm": 0, "efficiency_of_an_ideal_solar_cell_0.5_μm_thick_by_direct_absorption_percent": 5.8}, "ground_state": {"method": "r²SCAN+U", "program": "dft", "energy_above_hull_meV_per_atom": 11, "magnetic_order": "antiferromagnetic", "kind_of_order_is_decided_in_this_method": false}, "notes_on_the_results": {"notes": ["Every transition is moved up by 1.10 eV, which makes the least direct gap 2.82 eV, as in HSE06. The band gap in HSE06 is 2.79 eV, and without phonons nothing is absorbed between the two.", "The transition across r²SCAN+U's least direct gap, at a point near k = (0.66, −0.33, 0.42), is weak: its Kane energy 2|p|²/m is 0.02 eV, as a mean over polarisations (0.03 across c and 0.00 along c). No transition at that point up to 3.0 eV higher has a mean Kane energy of 1 eV.", "The polarisations' onsets lie close together: their spread, from where one reaches 1 per μm to where all do, is 0.02 eV.", "Up to 10 eV, the mean ε₂, smoothed by 0.1 eV, has 5 peaks, of which the lowest in energy and the most prominent are 3.5 at 3.3 eV, 3.4 at 4.3 eV, 4.2 at 6.7 eV and 2.9 at 9.5 eV.", "Sunlight (AM1.5G) offers 3.2 mA/cm² above the band gap of 2.79 eV, of which a film 500 nm thick on a mirror, with no reflection at its front, absorbs 2.6. With only the radiative loss of a perfect absorber with that gap, a film's efficiency would be 5.8%.", "The remaining notes are on the crystal's structure and ground state.", "The magnetic order is undecided, since the lowest states are too close to rank with confidence.", "The gap depends on the order: in r²SCAN+U and on the same k-points, another state, with a net moment of 5.0 μB per formula unit, has a gap that is 0.14 eV narrower."]}, "run_times": {"this_property": ["HSE06 single point with band energies (18 atoms, 32 k-points, bands at 4 k-points, spin-polarised): 3.2 min on 16 vCPUs (Intel Xeon).", "r²SCAN+U single point with independent-particle optics (18 atoms, 144 k-points, 189 bands, k·p interpolation between the k-points, spin-polarised): 3.0 min on 16 vCPUs (Intel Xeon).", "r²SCAN+U single point with independent-particle optics (18 atoms, 144 k-points, 1 k-point for the optics, 51 empty bands, spin-polarised): 76 s on 16 vCPUs (Intel Xeon).", "Together these used 2.0 vCPU-hours."]}}